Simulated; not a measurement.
{"step": "CHCCHCHCHO* + O* → CHCCHCHCO* + OH*", "face": "Pt(111)", "about": "Part of a network of reactions for the thermal atomic layer deposition of Pt on itself. The slab was cut from the crystal at rev-vdW-DF2's lattice (a = 3.954 Å), and is 6.8 Å thick, with its lowest 50% of atoms held. In rev-vdW-DF2's tests of this slab with Cl, CO and an adatom, a finer k-mesh than the energies' moved an energy of adsorption by up to 0.02 eV (1.5%), a wider cell (where the site was the same) by 0.03 eV (1.7%), and more held layers by 0.04 eV (2.7%), where the percentages are of those energies' mean size.", "method": "Plane-wave PAW DFT in our DFT code. rev-vdW-DF2 made the structures and vibrations, from starts that learned potentials proposed, and r²SCAN+rVV10, optB88-vdW and RPBE are single points on those structures. optB88-vdW is close kin to rev-vdW-DF2, so their agreement shows little, and RPBE has no dispersion, so it binds large fragments too weakly. A star marks what is adsorbed. Each fragment is alone in its cell on a clean face, where a film that grows is crowded and rough. Energies are electronic, with no zero-point energy unless they say so. The slab is Pt76, with its lowest 38 atoms held, in a cell of 1.29 nm² by 25 Å, with a dipole correction. Its k-mesh is 2×2 shifted for structures and 3×3 shifted for energies, which are extrapolated from a Gaussian smearing of 0.2 eV. Each energy had a search for lower electronic states. rev-vdW-DF2's also tested for a magnet, and the other methods have spin only where it found one. Wavenumbers are with the slab held still, so by the reduced mass the stretch of a bond to one of its atoms is too low, by up to about half where that atom is much the lighter. Reactants and products are each at their lowest found, and apart, from runs that aren't among those timed here. Atoms count as bonded within 1.22 times the sum of their covalent radii plus 0.1 Å, and hollows of different stacking aren't told apart.", "search": "The learned potential PET-MAD began 18 scans and 40 guesses with the bonds half made, and refined the lowest, which it also tried at 24 other places. Another learned potential climbed from 32 copies of the lowest tops. DFT tried 3 of the lowest paths, and a lower one may exist. Moves between sites and conformers are taken to be faster than the step. One calculator jumped between all these structures, which is the likely cause of any warning on its trajectory's energy.", "known_errors": ["Against 15 barriers of small molecules on Ru, Rh, Ir and NiAl, derived from measurements (three are those of functionals that match molecular beams, one of them RPBE), the mean absolute error was 0.41 eV (46% of the mean size) in rev-vdW-DF2, 0.50 (55%) in r²SCAN+rVV10, 0.35 (39%) in optB88-vdW and 0.16 (18%) in RPBE. On average rev-vdW-DF2 put the 7 from the gas 0.56 eV (77%) too low, the 5 splittings on the surface 0.29 eV (31%) too low and the 3 recombinations 0.28 eV (22%) too high. In rev-vdW-DF2, 29 differences between them of over 0.2 eV (0.87 on average) were 58% off, and 86% had the right sign. So rev-vdW-DF2 missed our pass mark (0.2 eV and 25%, with differences under 50% off and 85% right in sign). RPBE met it. Trends between faces are barely tested. No measured case had a halogen, a precursor or a large ligand, or was on Mo or a silicide.", "A random 162 steps were searched again on PET-MAD alone, about three times as hard and from another seed. In rev-vdW-DF2 its top was over 0.1 eV lower (about 14% of a typical barrier) in 24, and that much higher in 11. Only 10 of the lower ones were converged saddles that lead to the products, and those were at most 0.5 eV lower.", "As a test of the program alone, VASP made r²SCAN+rVV10 single points on the same structures for 1099 steps of smaller fragments without spin. Its barriers differed from our DFT code's by a mean 0.004 eV (0.6% of their mean size), and by at most 0.03."], "outcome": "The top is a saddle that was converged on DFT's forces, with a negative curvature along its mode. DFT relaxations from its two sides gave the structures before and after it. Those could stop at 0.05 eV/Å, so either may be a shelf and no true minimum.", "top_above_the_reactants_eV": {"rev-vdW-DF2": 1.37, "r²SCAN+rVV10": 1.65, "optB88-vdW": 1.37, "RPBE": 1.15, "range": "0.50 eV, 36% of their mean size (0.28 eV without RPBE)"}, "reaction_energy_eV": {"rev-vdW-DF2": -0.69, "r²SCAN+rVV10": -0.64, "optB88-vdW": -0.66, "RPBE": -0.92, "range": "0.28 eV, 38% of their mean size (0.05 eV without RPBE)", "signs": "agree"}, "rates": {"about": "By transition-state theory, at kT/h over the highest in free energy of the top and the two sides, with no tunnelling, diffusion or count of equivalent paths. Where two fragments meet, a constant is per site, and is to be multiplied by both coverages. The adsorbate's atoms vibrate harmonically on a rigid slab, with imaginary modes and those under 50 cm⁻¹ raised to that, which understates the entropy of what is loosely bound.", "°C": [200, 300, 400], "forward": {"rev-vdW-DF2_zero_point_change_to_the_top_eV": -0.17, "rev-vdW-DF2_prefactor_over_the_top_at_300_°C_per_s": "2.3e+13", "log10_rate_constant_per_s": {"rev-vdW-DF2": [0.5, 2.8, 4.5], "r²SCAN+rVV10": [-2.5, 0.3, 2.3], "optB88-vdW": [0.5, 2.8, 4.5], "RPBE": [2.8, 4.7, 6.1], "range": [5.3, 4.4, 3.8], "range_without_RPBE": [3.0, 2.5, 2.2]}}, "backward": {"rev-vdW-DF2_zero_point_change_to_the_top_eV": -0.19, "rev-vdW-DF2_prefactor_over_the_top_at_300_°C_per_s": "9.8e+12", "log10_rate_constant_per_s": {"rev-vdW-DF2": [-7.0, -3.4, -1.0], "r²SCAN+rVV10": [-9.5, -5.6, -2.8], "optB88-vdW": [-6.7, -3.2, -0.8], "RPBE": [-7.1, -3.6, -1.1], "range": [2.8, 2.4, 2.0], "range_without_RPBE": [2.8, 2.4, 2.0]}}}, "in_rev-vdW-DF2": {"apart": {"CHCCHCHCHO*": "C to 2 Pt (×2); C to 1 Pt (×2); O to 1 Pt", "O*": "O to 3 Pt", "CHCCHCHCO*": "C to 2 Pt (×2); C to 1 Pt (×3)", "OH*": "O to 2 Pt"}, "along_the_path": {"before": {"eV_against_the_top_on_the_structures_mesh": -0.77, "parting_C8–H9_Å": 1.11, "forming_H9–O11_Å": 2.79, "bonded": "C to 2 Pt (×2); C to 1 Pt (×2); O to 3 Pt"}, "top": {"eV_against_the_top_on_the_structures_mesh": 0.0, "parting_C8–H9_Å": 1.36, "forming_H9–O11_Å": 1.21, "bonded": "C to 2 Pt (×2); C to 1 Pt (×2); O to 2 Pt"}, "after": {"eV_against_the_top_on_the_structures_mesh": -0.61, "parting_C8–H9_Å": 2.22, "forming_H9–O11_Å": 0.98, "bonded": "C to 2 Pt (×2); C to 1 Pt (×2); O to 2 Pt"}}, "at_the_top": {"bonds_to_the_slab_Å": {"C1–Pt(s)": [2.07, 2.1], "C3–Pt(s)": [1.98, 2.39], "C4–Pt(s)": [2.14], "C6–Pt(s)": [2.11], "O11–Pt(s)": [2.05, 2.08]}, "own_bonds_Å": {"C1–C3": 1.41, "C3–C4": 1.46, "C4–C6": 1.51, "C6–C8": 1.51, "C8–H9": 1.36, "C8–O10": 1.19, "H9–O11": 1.21}, "bader_charge_e": -0.58, "bader_charges_e": {"C1": -0.12, "C3": -0.13, "C4": -0.01, "C6": -0.05, "C8": 0.89, "O10": -1.02, "O11": -0.76}, "work_function_eV": {"clean": 5.95, "with_it": 5.38}, "d_band_centre_of_the_bonded_atoms_when_clean_eV": -2.18, "largest_move_of_a_slab_atom_Å": 0.24, "wavenumbers_cm-1": "1141i 61 130 159 199 261 304 311 366 384 420 481 500 523 585 609 700 756 772 847 899 969 996 1035 1148 1170 1207 1225 1331 1755 2972 2983 3030", "structure_Å": "C1 0.00 0.00 1.62; H2 0.31 -0.48 2.55; C3 -0.29 1.37 1.46; C4 0.15 2.66 1.98; H5 0.91 2.66 2.77; C6 -0.92 3.73 2.07; H7 -0.57 4.66 2.55; C8 -2.16 3.26 2.79; H9 -3.26 3.89 2.30; O10 -2.31 2.34 3.54; O11 -4.21 4.03 1.57; Pt(s) -0.97 -1.20 0.23; Pt(s) 1.39 0.37 0.08; Pt(s) -1.53 1.53 -0.07; Pt(s) 1.02 3.20 0.10; Pt(s) -1.50 4.30 0.12; Pt(s) -4.06 2.60 0.06; Pt(s) -4.22 5.44 0.09"}}, "run_times": ["a search for a fragment's poses with the learned potential PET-MAD (86 atoms): 1,119 s on 16 vCPUs (Intel Xeon).", "a search for a step's saddles with the learned potential PET-MAD (87 atoms): 2,354 s on 16 vCPUs (Intel Xeon).", "rev-vdW-DF2 search for a saddle and its ends in our DFT code, with the learned potential PET-MAD choosing the steps (87 atoms): 1,113 s on 16 vCPUs (AMD EPYC).", "rev-vdW-DF2 relaxation of a slab in our DFT code (76 atoms): 85 s on 16 vCPUs (Intel Xeon).", "rev-vdW-DF2 single point on a slab in our DFT code, with a search for lower electronic states, 3 runs (76 to 87 atoms): 26 to 877 s each on 16 vCPUs (AMD EPYC, Intel Xeon).", "r²SCAN+rVV10 single point on a slab in our DFT code, with a search for lower electronic states, 2 runs (76 to 87 atoms): 201 to 518 s each on 16 vCPUs (AMD EPYC, Intel Xeon).", "optB88-vdW single point on a slab in our DFT code, with a search for lower electronic states, 2 runs (76 to 87 atoms): 106 to 118 s each on 16 vCPUs (AMD EPYC).", "RPBE single point on a slab in our DFT code, with a search for lower electronic states, 2 runs (76 to 87 atoms): 88 to 92 s each on 16 vCPUs (AMD EPYC, Intel Xeon).", "searches for saddles and their ends with a learned potential, and not DFT (87 atoms): 21 s on one shared H100.", "rev-vdW-DF2 force constants of an adsorbate by finite differences in our DFT code, 2 runs (87 atoms): 831 to 1,147 s each on 16 vCPUs (AMD EPYC)."]}